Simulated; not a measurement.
{"formula": "AgI3O8", "space_group": "Pnc2", "property": "point defect", "of": {"defect": "Ag vacancy", "site": ["Ag", "2a", 0, 0, 0]}, "method": {"name": "HSE06 supercell at one k-point, with the atoms held where r²SCAN left them after a search in PBEsol, and corrected for its size", "program": "VASP 6.6.1, with our DFT code for the band gap and the permittivities, and pydefect 0.10.1 for the correction", "known_error": "This sort of defect wasn't checked systematically, but donors' levels deeper than 0.1 eV were 0.3 eV from measured ones on average, and anion vacancies' 0.5 eV; it binds localised holes less deeply than our study in r²SCAN, by up to 2 eV in the widest gaps."}, "notes": ["Charges from +1 to −1 were calculated, in a supercell of 96 atoms whose images lie 11.6 Å apart. There, at one mean-value k-point, away from Γ, VASP relaxed nine defect structures with PBEsol, and then, with r²SCAN, the best at each charge that the defect held. A relaxation stops, often at its first step in the second functional, once it is predicted to gain under 4 meV more in the first or 8 meV in the second, and that gain is counted. One that runs out of steps may have up to 50 meV left. The size correction (after Kumagai and Oba) uses a static permittivity of 8 to 22 by axis. Of two sites it is on the one that is lowest at a charge of −1, by 0.11 eV in PBEsol. Its other charges were started only there, and on another site its levels may differ.", "The remaining notes are on the crystal's structure and ground state.", "r²SCAN puts Cu's and Ag's filled d levels too high, so such a compound's gap is typically 0.8 to 1.5 eV too narrow, and can close.", "With spin–orbit coupling a gap in r²SCAN is usually too narrow, so it needn't be nearer the real one than the gap without."], "caution": "Some of these results are doubtful; see the notes after them.", "values": {"host_band_gap_eV": 3.73, "stable_charges": [0, -1], "further_charges_may_be_stable": true, "transition_levels": [{"charges": "0/-1", "above_valence_band_eV": null, "below_conduction_band_eV": null}]}, "structure": {"cell": {"a": 8.19, "b": 8.168, "c": 11.74}, "sites": [["Ag", "2a", 0, 0, 0], ["Ag", "2b", 0.5, 0, 0.028], ["I", "2a", 0, 0, 0.5731], ["I", "2b", 0.5, 0, 0.4507], ["I", "4c", 0.2542, 0.2192, 0.8221], ["I", "4c", 0.2717, 0.7445, 0.705], ["O", "4c", 0.0526, 0.1655, 0.67], ["O", "4c", 0.079, 0.2454, 0.4124], ["O", "4c", 0.2348, 0.5689, 0.6152], ["O", "4c", 0.2336, 0.5903, 0.0877], ["O", "4c", 0.2755, 0.0031, 0.8461], ["O", "4c", 0.3331, 0.5445, 0.8531], ["O", "4c", 0.4188, 0.2387, 0.4379], ["O", "4c", 0.4876, 0.7382, 0.1822]], "relaxed_in": "r²SCAN", "starting_structure": "a measured one from the Crystallography Open Database"}, "ground_state": {"method": "r²SCAN", "program": "our DFT code", "energy_above_hull_meV_per_atom": 0, "magnetic_order": "none"}, "notes_on_the_results": {"notes": ["VASP then ran HSE06 on two of the defect's structures and on the perfect cell, with the atoms held. Those are the states that were stable in r²SCAN or might become so, and the hybrid hasn't tested any other charge. The valence-band top is the perfect cell's highest level, moved by r²SCAN's step from its k-point to the true top, and the gap of 3.7 eV is HSE06's by our DFT code. These values leave out spin–orbit coupling, which narrows the ground state's gap by 0.22 eV.", "As the Fermi level rises through the gap, the defect's charge goes from 0 to −1. (0/−1) isn't settled: at a charge of 0, the study in r²SCAN, with self-interaction taken out, traps its hole, and the hybrid binds it less than that study does, and by under 0.6 eV if at all, on a structure from that study. It isn't known whether the defect can turn positive.", "Counting from the valence-band top, the study from r²SCAN's energies, in the same gap, has (0/−1) at 0.94 eV. That study's energy at a charge of 0 isn't plain r²SCAN's, whose self-interaction tends to spread a carrier. The trapped hole's energy is taken from its orbital, as calculated in the same structure without that carrier.", "At a charge of −1, its 6 nearest O (at first 2.41 to 2.89 Å away) move by up to 0.3 Å outwards.", "With self-interaction taken out, the study in r²SCAN traps a hole 0.94 eV from the valence-band top, at a charge of 0. Methods can differ by half an eV or more on such a carrier, even on one structure.", "These further numbers aren't settled. A state at a charge of 0 isn't counted, since a carrier is bound less than in r²SCAN with its self-interaction taken out. If it is counted, then by HSE06's own states, at 0 and −1, (0/−1) lies 0.51 eV above the valence-band top.", "No starting structure put a second hole into the first one's distortion, so a state with two may lie lower than any here, which would deepen its level or add one.", "HSE06 often makes so wide a gap too narrow, by a few tenths of an eV or, in the widest, by over 2 eV, so levels may lie further from one edge or both than is given, and one just inside the true gap may be missed.", "The remaining notes are on the crystal's structure and ground state.", "The ground state's band edges weren't searched for again with spin–orbit coupling, so its gap with that may be too wide."]}, "run_times": {"this_property": ["Our DFT code, r²SCAN single point (48 atoms, 18 k-points): 40 s on 4 vCPUs (AMD EPYC).", "Our DFT code, HSE06 single point with band energies (48 atoms, 18 k-points, bands at 2 k-points): 9.1 min on 32 vCPUs (AMD EPYC).", "Our DFT code, r²SCAN single point with band energies (48 atoms, 24 k-points, bands at 4 k-points): 23 s on 16 vCPUs (AMD EPYC).", "Our DFT code, r²SCAN DFPT Γ-point phonons, permittivity and Born charges with their ground state (48 atoms, 24 k-points, further k-points of its own for the field's response): 8.5 min on 16 vCPUs (AMD EPYC).", "pydefect, finite-size charge corrections, 15 runs: 2 to 6 s each on 4 vCPUs, summing to 52 s.", "Its runs, timed or not, include those on the perfect crystal, and the semilocal search for the defect's structures."]}}